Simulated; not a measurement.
{"formula": "NaCrF6", "space_group": "Pnma", "property": "lattice thermal conductivity", "of": {"temperature_K": 300}, "method": {"name": "the phonons' Boltzmann equation with three-phonon, four-phonon and isotope scattering but none by spins, and wave-like tunnelling between branches, on forces from r²SCAN+U", "program": "The DFT code, phono3py 4.13 and FourPhonon 1.3, with our own scripts for the force constants", "known_error": "In our tests near 300 K, some in PBEsol, crystals that were too anharmonic for this method or had imaginary modes came out at 0.3 to 4 times the measured value."}, "notes": ["The crystal is taken as perfectly ordered, and any mixing of its elements on one kind of site, as in a solid solution, would usually lower the conductivity, and greatly if their masses differ widely.", "The forces are those of the ferromagnetic state that was calculated, at 0 K. Heat that the spins carry is left out, and so is their scattering of phonons. That scattering would lower the lattice's part, above all where the spins are disordered. In our test at 300 K, MnF₂, MnO and MnTe, and NiO and Fe₂O₃ with a U, came out at 0.7 to 1.4 times their measured conductivities, but Cr₂O₃ at 3.4 times.", "An element's sites are numbered in the order in which the structure lists them.", "Wavevectors q are in the reciprocal axes of the conventional cell.", "The remaining notes are on the crystal's structure and ground state.", "In our tests on five chlorides and bromides, the gap in r²SCAN with a U was up to 1.5 eV too narrow. We have tested no fluoride, whose gap may be several eV too narrow.", "r²SCAN+U can choose the wrong magnetic order, or give one to a crystal that really has none."], "caution": "Some of these results are doubtful; see the notes after them.", "structure": {"cell": {"a": 9.417, "b": 5.836, "c": 7.603}, "sites": [["Na", "4c", 0.0028, 0.25, 0.1651], ["Cr", "4c", 0.23, 0.25, 0.6169], ["F", "4c", 0.1653, 0.25, 0.4003], ["F", "4c", 0.305, 0.25, 0.8217], ["F", "8d", 0.1072, 0.0339, 0.6749], ["F", "8d", 0.1419, 0.5365, 0.0494]], "relaxed_in": "r²SCAN+U (U = 1 eV on Cr)", "starting_structure": "a calculated one from the Materials Project"}, "values": {"conductivity_W_per_m_K": null}, "ground_state": {"method": "r²SCAN+U", "program": "dft", "energy_above_hull_meV_per_atom": 0, "magnetic_order": "ferromagnetic", "kind_of_order_is_decided_in_this_method": false}, "notes_on_the_results": {"notes": ["The conductivity isn't settled, since at 300 K the calculated widths of its phonons are on average 16.6% of their frequencies, counting none as over 100%, and we trust this perturbation theory only up to 8%. Without four-phonon scattering, whose calculated rates are unsure once they are so high, the mean width would be 5.0%. The fitted force constants give no imaginary phonon.", "The solution itself came to 0.65 W/(m K), as a mean over directions. That and the figures below may be far off, and count as no values. In our tests, crystals that were too anharmonic mostly came out at 0.4 to 0.9 times their measured conductivities, but CuI at 4 times. The force constants were fitted to the forces in 46 randomly displaced supercells, with Born charges found by perturbation theory with PBEsol+U, on the crystal as relaxed in that, with a U of 2.8 eV on Cr.", "By direction, the solution came to 0.66 W/(m K) along a, 0.68 along b and 0.60 along c.", "The heat capacity is 2.57 MJ/(m³ K). In displacements as large as classical thermal motion's, the cubic forces are 19% of the harmonic ones. The strongest bonds set that figure, which says little of a loosely held atom. Over all the modes, most of which carry little heat, the phonons' widths are on average 16.6% of their frequencies, and would be 5.0% without four-phonon scattering. Four-phonon collisions make 39% of the scattering of those that carry the heat.", "Half of the heat is carried by phonons below 33 cm⁻¹, and nine tenths below 313, in a spectrum that reaches 785 and whose widest gap runs from 355 to 495. Half is carried by free paths of over 2.9 nm, in modes that hold 0.65% of the heat capacity. Half is carried by phonons that are faster than 1.8 km/s, and half by those that live longer than 1.7 ps. These medians follow whichever modes still carry the heat, so more scattering can raise them.", "By frequency, in steps of 100 cm⁻¹ from zero, the shares of the heat are 81, 7, 2, 2, 0, 2 and 3%, with 3% above 700. By branch, counted from the lowest at each wavevector, the first 6 carry 29, 22, 17, 1, 1 and 1%, and the other 90 together 28%.", "These are the 8 modes with the largest shares of the heat on this mesh of 175 wavevectors, each with its number of equivalent wavevectors, its frequency, speed and lifetime, and their joint share: branch 3 at q = (0, 1/7, 0), ×2, 30 cm⁻¹, 3.2 km/s, 3.7 ps, 3.7%; branch 3 at q = (0, 0, 1/5), ×2, 27 cm⁻¹, 3.0 km/s, 3.6 ps, 3.6%; branch 1 at q = (1/5, 1/7, 0), ×4, 18 cm⁻¹, 1.8 km/s, 6.4 ps, 3.4%; branch 1 at q = (1/5, 1/7, 1/5), ×8, 25 cm⁻¹, 2.2 km/s, 2.3 ps, 3.3%; branch 3 at q = (1/5, 0, 0), ×2, 22 cm⁻¹, 3.1 km/s, 4.0 ps, 3.2%; branch 2 at q = (1/5, 1/7, 1/5), ×8, 26 cm⁻¹, 1.8 km/s, 3.1 ps, 3.0%; branch 2 at q = (1/5, 0, 0), ×2, 20 cm⁻¹, 2.7 km/s, 4.6 ps, 2.7%; branch 1 at q = (1/5, 0, 1/5), ×4, 17 cm⁻¹, 1.6 km/s, 5.6 ps, 2.5%. The modes nearest Γ also stand for the longer waves that the mesh misses, so their shares, and those of the lowest frequencies, depend on the mesh. The four-phonon rates are sampled at random, so the lifetime and share of a mode that is scattered mostly that way can be far off.", "It would be 47% higher without four-phonon scattering, the same with one isotope of each element, and the same by relaxation times. Tunnelling between modes gives 66% of it, or 0.43 W/(m K), which is left out of the shares of the heat above. Our own correction for the longest sound waves, which phono3py's mesh samples poorly, gives 6% of the conductivity. In grains of 100 nm, whose walls scatter every phonon, it is 0.63 W/(m K), or 97% as much. That includes 0.43 W/(m K) of tunnelling, which was calculated again with the walls' scattering added to the modes' widths. Of the heat in those grains, tunnelling aside, half is carried below 35 cm⁻¹ and nine tenths below 320, and the lowest three branches carry 67%. With tunnelling, the conductivity within such a grain is 0.65 W/(m K) along a, 0.66 along b and 0.59 along c. Tunnelling isn't calculated again for the mean values without four-phonon scattering and with one isotope of each element, but is held at 0.43 W/(m K).", "By the fitted force constants, the lowest optical mode at Γ is 50 cm⁻¹, with 93% of its kinetic energy on F (59% on F3 and 23% on F4); and the lowest mode of the waves that double the cell, at q = (0, 0, 1/2), is 34 cm⁻¹, moving the atoms mostly along b, with 62% of its kinetic energy on F (32% on F3 and 14% on F4), 27% on Cr and 11% on Na. Under 40 cm⁻¹ the fit can be off by tens of cm⁻¹, and can hide a weak instability. A mode can be low because its atoms are heavy, so these shares needn't show which atom is held most loosely.", "At 300 K its phonons are strongly damped. Heat then also shifts their frequencies, which is left out, and can change the value by a third or more.", "A separate calculation of its harmonic spectrum, by frozen waves, found no imaginary mode at its own wavevectors.", "The remaining notes are on the crystal's structure and ground state.", "The magnetic order is undecided, since the lowest states are too close to rank with confidence.", "The gap depends on the order: in r²SCAN+U and on the same k-points, another state, with opposed spins and no net moment, has a gap that is 0.13 eV wider."]}, "run_times": {"this_property": ["Drawing of randomly displaced supercells: 4 s on 4 vCPUs (AMD EPYC).", "r²SCAN+U single point, 50 runs (spin-polarised): from 65 s (96 atoms, 6 k-points) to 12 min (160 atoms, 6 k-points) on 16 vCPUs (AMD EPYC), summing to 3.6 h.", "PBEsol+U single point, 2 runs (32 atoms, 24 k-points, spin-polarised): 17 to 18 s each on 4 vCPUs (AMD EPYC).", "PBEsol+U single point, 2 runs (32 atoms, spin-polarised): 19 s (90 k-points) and 21 s (96 k-points) on 16 vCPUs (AMD EPYC).", "PBEsol+U search for the lowest filling of the orbitals (32 atoms, 8 k-points, spin-polarised, light settings): 3.3 min on 4 vCPUs (AMD EPYC).", "PBEsol+U relaxation (32 atoms, 54 k-points, spin-polarised, 7 steps): 27 s on 16 vCPUs (AMD EPYC).", "PBEsol+U single point with band energies, 2 runs (32 atoms, 90 k-points, spin-polarised): 24 s (bands at 26 k-points) and 35 s (bands at 88 k-points) on 16 vCPUs (AMD EPYC).", "PBEsol+U DFPT permittivity and Born charges with their ground state (32 atoms, 48 k-points, 192-point k-mesh for the field's response in a reduced basis, spin-polarised): 8.9 min on 16 vCPUs (AMD EPYC).", "phono3py and FourPhonon, phonon Boltzmann transport with three-phonon scattering and randomly sampled four-phonon processes, after a fit of force constants to given forces (32 atoms, 175 three-phonon q-points): 7.3 min on 16 vCPUs (AMD EPYC).", "Together these used 63 vCPU-hours."]}}